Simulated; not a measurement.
{"formula": "Sr2CaBN3", "space_group": "P4/mmm", "property": "electronic permittivity and Born charges", "method": {"name": "HSE06 perturbation theory, with the ions held, on the structure from r²SCAN", "program": "dft", "known_error": "In our tests of HSE06 on 19 crystals without moments, the electronic permittivity was typically 2% from the measured one, and at worst 35% too low."}, "notes": ["The indices and the reflectance, at normal incidence, hold well below the gap and above the vibrations, and the polarisability is by Clausius and Mossotti's relation. A single permittivity is a mean over directions, and the single index and the reflectance follow from the mean electronic permittivity. The principal indices are listed lowest first, and the birefringence is their spread.", "Tensors have x along a and y in the plane of a and b, and a Born tensor is that of the atom at its site's listed position, with a row for each direction of the field. An element's sites are numbered in the structure's order.", "The structure's stability wasn't tested in HSE06.", "The remaining notes are on the crystal's structure and ground state.", "The gap in r²SCAN is typically 20 to 30% too narrow, by our tests."], "caution": "Some of these results are doubtful; see the notes after them.", "values": {"electronic_permittivity": 4.67, "refractive_index": 2.16, "principal_refractive_indices": [2.025, 2.025, 2.407], "birefringence": 0.382, "reflectance_below_the_gap": 0.135, "electronic_polarisability_Å3_per_formula_unit": 15.2, "electronic_permittivity_tensor": [[4.1, 0, 0], [0, 4.1, 0], [0, 0, 5.79]], "born_charges_e": [{"site": "Sr", "mean": 2.33, "tensor": [[2.23, 0, 0], [0, 2.23, 0], [0, 0, 2.52]]}, {"site": "Ca", "mean": 2.32, "tensor": [[2.41, 0, 0], [0, 2.41, 0], [0, 0, 2.13]]}, {"site": "B", "mean": 0.96, "tensor": [[-0.26, 0, 0], [0, -0.26, 0], [0, 0, 3.39]]}, {"site": "N1", "mean": -3.32, "tensor": [[-3.02, 0, 0], [0, -3.02, 0], [0, 0, -3.94]]}, {"site": "N2", "mean": -2.3, "tensor": [[-1.8, 0, 0], [0, -1.8, 0], [0, 0, -3.31]]}]}, "structure": {"cell": {"a": 3.716, "c": 8.379}, "sites": [["Sr", "2g", 0, 0, 0.2849], ["Ca", "1c", 0.5, 0.5, 0], ["B", "1d", 0.5, 0.5, 0.5], ["N", "1a", 0, 0, 0], ["N", "2h", 0.5, 0.5, 0.3392]], "relaxed_in": "r²SCAN", "starting_structure": "a calculated one, made by putting other elements into a structure from the Materials Project or the Crystallography Open Database and relaxing it with the learned potential PET-OMat"}, "ground_state": {"method": "r²SCAN", "program": "dft", "energy_above_hull_meV_per_atom": 18, "magnetic_order": "none"}, "notes_on_the_results": {"notes": ["Where the gap without exact exchange is narrow or closed, as it is here, HSE06's electronic permittivity can be far off."]}, "run_times": {"this_property": ["HSE06 single point (7 atoms, 64 k-points): 8 s on 16 vCPUs (Intel Xeon).", "HSE06 DFPT permittivity and Born charges with their ground state (7 atoms, 64 k-points, further k-points of its own for the field's response): 72 s on 16 vCPUs (Intel Xeon).", "Together these used 21 vCPU-minutes."]}}